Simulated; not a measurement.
{"formula": "Fe6Al5Ge", "space_group": "P2/m", "property": "relaxed structure and formation energy", "method": {"name": "r²SCAN", "program": "dft", "known_error": "On magnetic metals in our tests, it missed measured formation enthalpies by 0.08 eV per atom and volumes by 2% on average. Its competing phases and elements may have used any of our builds. Put on one zero, their energies agreed within 0.13 meV per atom in nine of ten, but about one magnetic run in fifty ended in another state."}, "notes": ["A learned potential took the relaxation's first steps, and DFT finished it. No distortion of lower symmetry was looked for, except any that an order of spins or orbitals brings, so the crystal may be unstable against one.", "The hull is built from a list of measured and predicted phases of these elements, in the same method. Most of those were relaxed by a learned potential and then loosely by DFT, which in a few left the potential's cell as it was.", "In our tests the cohesive energies of 22 transition metals missed by 0.4 eV per atom on average, and a compound carries its elements' errors in proportion.", "The states at the Fermi level are averaged over about 0.1 eV.", "A label such as Fe1 counts that element's sites, in the structure's order.", "The formation energy is relative to ferromagnetic bcc Fe, fcc Al and diamond Ge.", "r²SCAN puts the magnetic metals Cr, Fe and Co too low in energy beside many of their compounds, so one that has been made can seem unstable, most of all where that element is among its competing phases. In our tests, the formation energies of CoSb, Co₂P, Zr₂Co, HfCo₂, FeGe, FeSi and Cr₃Si lay about 0.1 to 0.2 eV per atom above measured ones, but those of Pt's alloys with Cr or Fe (CrPt₃, FePt, FePt₃ and Fe₃Pt) lay about as far below.", "r²SCAN can give a metal moments that are too large, or that the real one lacks, and can choose the wrong order."], "structure": {"cell": {"a": 4.321, "b": 5.483, "c": 6.424, "beta": 98.11}, "sites": [["Fe", "2i", 0, 0.2551, 0], ["Fe", "4o", 0.3319, 0.2509, 0.6706], ["Al", "1d", 0.5, 0, 0], ["Al", "2m", 0.1679, 0, 0.3341], ["Al", "2n", 0.1727, 0.5, 0.3408], ["Ge", "1e", 0.5, 0.5, 0]], "relaxed_in": "r²SCAN", "before_relaxation": {"source": "a calculated one from the Alexandria database", "space_group": "Cmmm", "cell": {"a": 4.059, "b": 12.174, "c": 5.743}, "sites": [["Fe", "4k", 0, 0, 0.2582], ["Fe", "8n", 0, 0.3375, 0.2518], ["Al", "2b", 0.5, 0, 0], ["Al", "4i", 0, 0.1684, 0], ["Al", "4j", 0, 0.1726, 0.5], ["Ge", "2c", 0.5, 0, 0.5]]}}, "values": {"formation_energy_eV_per_atom": -0.161, "energy_above_hull_meV_per_atom": 59, "cohesive_energy_eV_per_atom": 4.31, "band_gap_eV": 0.0, "states_at_fermi_level_per_eV_per_atom": 0.26, "unenhanced_sommerfeld_coefficient_mJ_per_K2_per_mol_of_atoms": 0.62, "density_g_per_cm3": 5.98, "volume_Å3_per_atom": 12.56, "magnetic_order": "antiferromagnetic", "kind_of_order_is_decided_in_this_method": true, "net_moment_μB_per_formula_unit": 0.0, "dimensions_of_bonding": 3, "is_polar": false, "nearest_neighbours_Å": {"Fe–Al": 2.53, "Fe–Ge": 2.54}, "neighbours": {"Fe1": "2 Ge at 2.54 Å, 6 Al (2 at 2.57, 2 at 2.58 and 2 at 2.59 Å) and 4 Fe (1 at 2.68, 2 at 2.72 and 1 at 2.80 Å) [cuboctahedron]", "Fe2": "7 Al at 2.53 to 2.58 Å, 1 Ge at 2.54 Å and 4 Fe at 2.72 to 2.80 Å [cuboctahedron]", "Al1": "8 Fe (4 at 2.54 and 4 at 2.57 Å), 2 Ge at 2.74 Å and 2 Al at 2.75 Å [cuboctahedron]", "Al2": "8 Fe (2 at 2.56, 2 at 2.57 and 4 at 2.58 Å) and 4 Al (3 at 2.74 and 1 at 2.75 Å) [cuboctahedron]", "Al3": "8 Fe at 2.53 to 2.59 Å, 3 Al (1 at 2.70 and 2 at 2.74 Å) and 1 Ge at 2.77 Å [cuboctahedron]", "Ge": "8 Fe at 2.54 Å and 4 Al (2 at 2.74 and 2 at 2.77 Å) [cuboctahedron]"}, "lowest_mixture_of_other_formulas": [{"formula": "Fe3Al4", "space_group": "C2/m", "share_of_atoms": 0.467, "formation_energy_eV_per_atom": -0.251, "structure_is_by_analogy": true}, {"formula": "Fe2Al", "space_group": "P-3m1", "share_of_atoms": 0.45, "formation_energy_eV_per_atom": -0.227, "structure_is_from": "Alexandria"}, {"formula": "Ge", "share_of_atoms": 0.083}], "energy_above_that_mixture_meV_per_atom": 59}, "notes_on_the_results": {"notes": ["The crystal's relaxation began in space group Cmmm with 12 atoms in the primitive cell, and didn't keep that symmetry.", "Another structure of this formula, one from Alexandria in space group Cmmm, lies 17 meV per atom above the crystal."]}, "run_times": {"relaxation_and_ground_state": ["The learned potential PET-OMat, first guess at the structure, which DFT may not use (12 atoms): 7 s on 4 vCPUs (Intel Xeon).", "r²SCAN single point, 80 runs: from 8 s (12 atoms, 270 k-points, spin-polarised, light settings) to 5.3 min (24 atoms, 288 k-points, spin-polarised) on 4 vCPUs, summing to 72 min.", "r²SCAN single point, 3 runs (24 atoms, 150 k-points, spin-polarised, light settings): 3 s each on one H100 GPU, summing to 10 s.", "r²SCAN single point, 11 runs (spin-polarised): from 14 s (12 atoms, 216 k-points, light settings) to 45 s (24 atoms, 120 k-points, light settings) on 16 vCPUs, summing to 5.2 min.", "r²SCAN relaxation, 8 runs (spin-polarised): from 47 s (12 atoms, 270 k-points, 7 steps) to 1.9 min (12 atoms, 270 k-points, 8 steps) on 4 vCPUs, summing to 11 min.", "r²SCAN relaxation, 9 runs (spin-polarised): from 4 s (24 atoms, 120 k-points, 4 steps) to 8 s (24 atoms, 150 k-points, 14 steps) on one H100 GPU, summing to 48 s.", "r²SCAN relaxation, 9 runs (spin-polarised): from 23 s (24 atoms, 144 k-points, 2 steps) to 2.5 min (24 atoms, 288 k-points, 4 steps) on 16 vCPUs, summing to 9.5 min.", "r²SCAN single point (24 atoms, 135 k-points, spin-polarised, light settings): 61 s on 16 vCPUs (AMD EPYC 9R45).", "r²SCAN single point (12 atoms, 216 k-points, spin-polarised, light settings): 42 s on one H100 GPU.", "r²SCAN single point (12 atoms, 216 k-points, spin-polarised, light settings): 5.3 min on 4 vCPUs (Intel Xeon Platinum 8259CL).", "r²SCAN single point, with its SCF unconverged (12 atoms, 216 k-points, spin-polarised, light settings): 6.2 min on 4 vCPUs (Intel Xeon Platinum 8559C).", "r²SCAN relaxation (24 atoms, 140 k-points, spin-polarised, 8 steps): 4.0 min on 16 vCPUs (Intel Xeon).", "r²SCAN single point with band energies (24 atoms, 288 k-points, bands at 224 k-points, spin-polarised): 3.5 min on 16 vCPUs (Intel Xeon).", "Together these used 12 vCPU-hours and 99 s of an H100."]}}